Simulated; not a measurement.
{"material": "amorphous Si₀.₇Al₀.₃O₁.₈₅ on GaAs", "family": "amorphous insulators on silicon, germanium and other cubic channels", "design": {"channel": "GaAs", "host": "Si", "guest": "Al", "share": 0.3, "nitrogen": 0}, "what": "one periodic stack of amorphous Si₀.₇Al₀.₃O₁.₈₅ and GaAs(001), with two interfaces", "formula": "Al16Ga48As40O110Si37", "method": "A stack is periodic, with two abrupt interfaces on GaAs(001), and has no native oxide, interlayer, hydrogen or fixed charge. Both of the channel's faces end in Ga. The insulator has just enough extra anions to take the electrons of the faces' cut bonds. The insulator was melted and quenched between the faces by the learned potential PET-MAD, with every mass set to 25 u, under restraints that keep the channel whole, its back bonds free of anions, the anions apart and the film unpolarised. Then r²SCAN relaxed it for up to about eight steps at one k-point, with the channel's inner planes held, and lined up the two sides by the potentials at their atoms. The insulator's edges are medians over 6 cells of the glass alone, which PET-MAD quenched and r²SCAN relaxed. They are from PBE0 with 1/ε∞ of exact exchange, in one snapshot of PET-MAD's zero-point and 300 K vibrations. The channel's edges are HSE06's at r²SCAN's lattice, with the valence edge raised as spin–orbit coupling raises r²SCAN's. The code is our DFT code, but for the channel's lattice and spin–orbit shift and the glass's ε∞, which are VASP's.", "check_against_measurements": {"summary": "This method failed its check, against internal photoemission from one group on 12 channels and photoemission from seven groups on silicon. Between channels, a change in the insulator's conduction edge over the channel's valence edge was 0.68 eV off (root mean square), where 0.5 was allowed and predicting no change gives 0.70. A change of insulator was 0.69 eV off for electrons, against 0.64, and 0.87 for holes, against 0.92. Without silica, both were about twice as far off as predicting no change. Against internal photoemission, the conduction edges of insulators other than silica lay 0.5 eV too low on silicon, on average, and 0.5 eV too high on germanium. Barriers for holes were 0.7 eV too high on average, and Al₂O₃'s and HfO₂'s on silicon 0.9 to 2.3 eV too high. Nine of the alloy channels weren't compared, SiGe among them. The channel's gap, which the barrier for electrons subtracts, is unchecked, as are the density, the permittivity and the bonds.", "properties": {}}, "caveats": ["The potential feels no long-range field, and it sets where the ions near the interface end up, and so the interface's dipole. Melting eight pairs again in r²SCAN moved their mean barriers by up to 0.7 eV, and the standard errors leave that out.", "A stack has a gap if r²SCAN gives it over 0.3 eV at its one k-point. The others are averaged in, and the mean is unsound if they are the majority.", "By our own rule, a cell is partly crystallised if its cations' strongest Bragg peak is over half a perfect crystal's. Glassy ones have 0.15 to 0.4 of it, and some lie between.", "The hybrid's gaps of these glasses can miss those of real films by about 2 eV either way. Silica's is 9.9 eV against a measured 8.9 (Afanas'ev and Stesmans, 2000)."], "this_stack": {"electron_barrier_ev": 3.333, "hole_barrier_ev": 4.372, "r2scan_gap_at_one_k_point_ev": 1.718}, "mean_of_all_stacks": {"electron_barrier_ev": 3.763, "hole_barrier_ev": 3.944, "percent_with_a_gap": 90.0}, "partly_crystallised": false, "strongest_bragg_peak_of_the_cations": 0.262, "mean_atom_of_the_channel_faces": {"bonds_to_insulator_anions": 2.188, "bonds_to_insulator_cations": 0.375, "bonds_along_the_face": 0.0, "share_with_under_four_bonds": 0.125}, "largest_force_left_ev_angstrom": 0.108, "quench_ps": 13.8, "structure_from_learned_potential": {"lattice_angstrom": [[11.336, 0.0, 0.0], [0.0, 11.336, 0.0], [0.0, 0.0, 33.477]], "sites_fractional": [["Ga", 0.0544, 0.03, 0.4176], ["Ga", 0.2725, 0.3049, 0.4208], ["Ga", 0.9392, 0.4434, 0.431], ["Ga", 0.3116, 0.7662, 0.4377], ["Ga", 0.5037, 0.021, 0.4253], ["Ga", 0.7262, 0.2429, 0.4235], ["Ga", 0.4762, 0.531, 0.42], ["Ga", 0.7375, 0.7317, 0.4047], ["As", 0.1089, 0.3828, 0.3838], ["As", 0.373, 0.138, 0.382], ["As", 0.1429, 0.8641, 0.3861], ["As", 0.3635, 0.6481, 0.3757], ["As", 0.612, 0.3844, 0.3833], ["As", 0.8791, 0.1265, 0.3847], ["As", 0.6332, 0.8977, 0.3774], ["As", 0.8864, 0.6085, 0.3807], ["Ga", 0.0009, 0.2502, 0.3394], ["Ga", 0.2497, 0.0008, 0.3402], ["Ga", 0.0068, 0.7527, 0.3404], ["Ga", 0.2429, 0.502, 0.3393], ["Ga", 0.5019, 0.2542, 0.3389], ["Ga", 0.7646, 0.0083, 0.337], ["Ga", 0.5068, 0.7613, 0.3373], ["Ga", 0.7461, 0.4961, 0.339], ["As", 0.125, 0.125, 0.2963], ["As", 0.375, 0.375, 0.2963], ["As", 0.125, 0.625, 0.2963], ["As", 0.375, 0.875, 0.2963], ["As", 0.625, 0.125, 0.2963], ["As", 0.875, 0.375, 0.2963], ["As", 0.625, 0.625, 0.2963], ["As", 0.875, 0.875, 0.2963], ["Ga", 0.0, 0.0, 0.254], ["Ga", 0.25, 0.25, 0.254], ["Ga", 0.0, 0.5, 0.254], ["Ga", 0.25, 0.75, 0.254], ["Ga", 0.5, 0.0, 0.254], ["Ga", 0.75, 0.25, 0.254], ["Ga", 0.5, 0.5, 0.254], ["Ga", 0.75, 0.75, 0.254], ["As", 0.125, 0.375, 0.2116], ["As", 0.375, 0.125, 0.2116], ["As", 0.125, 0.875, 0.2116], ["As", 0.375, 0.625, 0.2116], ["As", 0.625, 0.375, 0.2116], ["As", 0.875, 0.125, 0.2116], ["As", 0.625, 0.875, 0.2116], ["As", 0.875, 0.625, 0.2116], ["Ga", 0.0, 0.25, 0.1693], ["Ga", 0.25, 0.0, 0.1693], ["Ga", 0.0, 0.75, 0.1693], ["Ga", 0.25, 0.5, 0.1693], ["Ga", 0.5, 0.25, 0.1693], ["Ga", 0.75, 0.0, 0.1693], ["Ga", 0.5, 0.75, 0.1693], ["Ga", 0.75, 0.5, 0.1693], ["As", 0.125, 0.125, 0.127], ["As", 0.375, 0.375, 0.127], ["As", 0.125, 0.625, 0.127], ["As", 0.375, 0.875, 0.127], ["As", 0.625, 0.125, 0.127], ["As", 0.875, 0.375, 0.127], ["As", 0.625, 0.625, 0.127], ["As", 0.875, 0.875, 0.127], ["Ga", 0.9959, 0.0066, 0.0826], ["Ga", 0.2457, 0.251, 0.0843], ["Ga", 0.996, 0.5066, 0.0847], ["Ga", 0.2492, 0.7509, 0.0825], ["Ga", 0.5044, 0.0007, 0.0846], ["Ga", 0.7492, 0.249, 0.0844], ["Ga", 0.4998, 0.5023, 0.0881], ["Ga", 0.7542, 0.7478, 0.0869], ["As", 0.1234, 0.38, 0.0419], ["As", 0.384, 0.1354, 0.0426], ["As", 0.1198, 0.8828, 0.0394], ["As", 0.3929, 0.6301, 0.0448], ["As", 0.6253, 0.3849, 0.0469], ["As", 0.8784, 0.1404, 0.0369], ["As", 0.6411, 0.8796, 0.0436], ["As", 0.8949, 0.6543, 0.0448], ["Ga", 0.9793, 0.2969, 0.9941], ["Ga", 0.2831, 0.9858, 0.0056], ["Ga", 0.0295, 0.7898, 0.98], ["Ga", 0.275, 0.4942, 0.0079], ["Ga", 0.4924, 0.2785, 0.0021], ["Ga", 0.7825, 0.982, 0.9995], ["Ga", 0.52, 0.7602, 0.0008], ["Ga", 0.7534, 0.5288, 0.0158], ["O", 0.5936, 0.1786, 0.6854], ["O", 0.8863, 0.4462, 0.982], ["O", 0.4866, 0.6699, 0.7607], ["O", 0.6958, 0.6751, 0.6929], ["O", 0.9888, 0.5116, 0.4755], ["O", 0.6338, 0.5453, 0.8036], ["O", 0.1082, 0.5786, 0.6985], ["O", 0.3972, 0.092, 0.4792], ["O", 0.7085, 0.1, 0.8573], ["O", 0.7591, 0.5193, 0.5993], ["O", 0.8793, 0.5254, 0.707], ["Al", 0.831, 0.9254, 0.9204], ["Al", 0.2515, 0.5142, 0.7139], ["O", 0.1459, 0.6053, 0.8909], ["O", 0.597, 0.1523, 0.5356], ["Al", 0.3435, 0.8367, 0.9465], ["Si", 0.5241, 0.16, 0.6446], ["Al", 0.297, 0.1018, 0.6835], ["Si", 0.422, 0.0257, 0.7565], ["Si", 0.7727, 0.8672, 0.5948], ["Si", 0.8171, 0.6505, 0.7162], ["O", 0.4946, 0.8132, 0.6753], ["Al", 0.9134, 0.5198, 0.5922], ["Si", 0.3745, 0.0896, 0.912], ["O", 0.0671, 0.7125, 0.4948], ["Si", 0.7312, 0.7266, 0.5175], ["O", 0.3119, 0.9625, 0.6585], ["Al", 0.5952, 0.9294, 0.9228], ["O", 0.9408, 0.5971, 0.5486], ["Si", 0.2001, 0.6597, 0.9302], ["Al", 0.1536, 0.9461, 0.6411], ["O", 0.3701, 0.029, 0.8016], ["O", 0.981, 0.4441, 0.9101], ["O", 0.7725, 0.9036, 0.8224], ["O", 0.1697, 0.7948, 0.9462], ["O", 0.3082, 0.9952, 0.9432], ["O", 0.6269, 0.4366, 0.9483], ["Al", 0.4239, 0.7564, 0.7242], ["O", 0.9333, 0.2766, 0.8619], ["O", 0.5079, 0.8306, 0.9488], ["Si", 0.9579, 0.6233, 0.5024], ["O", 0.4035, 0.8947, 0.7416], ["O", 0.3486, 0.1181, 0.7297], ["O", 0.7579, 0.9036, 0.6817], ["O", 0.3398, 0.7008, 0.9176], ["O", 0.9801, 0.1106, 0.5535], ["O", 0.0151, 0.3719, 0.6716], ["Si", 0.9192, 0.5353, 0.9435], ["Si", 0.2579, 0.133, 0.4851], ["O", 0.3009, 0.6037, 0.6014], ["O", 0.1449, 0.999, 0.5945], ["O", 0.6361, 0.3805, 0.5519], ["O", 0.7865, 0.2239, 0.5756], ["Al", 0.4317, 0.5967, 0.8893], ["O", 0.3639, 0.3824, 0.6014], ["O", 0.146, 0.0724, 0.6812], ["O", 0.4265, 0.6533, 0.4664], ["O", 0.3069, 0.1126, 0.8703], ["O", 0.4227, 0.625, 0.8388], ["Si", 0.8901, 0.1453, 0.7619], ["O", 0.9753, 0.5805, 0.6358], ["O", 0.9189, 0.2791, 0.7727], ["O", 0.1652, 0.0882, 0.4512], ["O", 0.2034, 0.7673, 0.5579], ["O", 0.6246, 0.7976, 0.4942], ["O", 0.5752, 0.628, 0.9046], ["O", 0.9998, 0.2349, 0.9442], ["O", 0.3551, 0.84, 0.9998], ["O", 0.4018, 0.4544, 0.9059], ["Al", 0.368, 0.3956, 0.4911], ["O", 0.5117, 0.02, 0.6345], ["Si", 0.624, 0.2122, 0.8521], ["Si", 0.3358, 0.3552, 0.9312], ["O", 0.3699, 0.3797, 0.9803], ["Si", 0.9288, 0.3013, 0.9088], ["Si", 0.03, 0.3027, 0.6286], ["O", 0.8742, 0.802, 0.6223], ["O", 0.2539, 0.4497, 0.7595], ["O", 0.9018, 0.887, 0.9657], ["O", 0.6066, 0.3079, 0.7498], ["O", 0.9556, 0.1782, 0.6276], ["O", 0.3485, 0.4844, 0.5324], ["Si", 0.6507, 0.5133, 0.5692], ["Si", 0.3853, 0.5066, 0.578], ["O", 0.9185, 0.748, 0.7006], ["O", 0.8355, 0.3339, 0.4474], ["O", 0.995, 0.6481, 0.955], ["O", 0.6957, 0.3098, 0.8241], ["Al", 0.864, 0.3303, 0.8181], ["O", 0.348, 0.4435, 0.44], ["O", 0.2865, 0.2476, 0.8046], ["O", 0.8101, 0.0062, 0.5969], ["Al", 0.5814, 0.388, 0.7926], ["O", 0.4999, 0.1924, 0.8305], ["Si", 0.2978, 0.3317, 0.6395], ["Si", 0.6564, 0.5736, 0.9378], ["Si", 0.8825, 0.1283, 0.5887], ["O", 0.3828, 0.2177, 0.9333], ["O", 0.8013, 0.6593, 0.7644], ["O", 0.5761, 0.2337, 0.6089], ["Si", 0.8809, 0.8485, 0.6679], ["O", 0.8612, 0.481, 0.8147], ["Al", 0.1458, 0.4549, 0.8824], ["Si", 0.7795, 0.5892, 0.8057], ["O", 0.2587, 0.278, 0.4779], ["O", 0.6153, 0.6606, 0.4319], ["O", 0.6721, 0.6063, 0.5327], ["O", 0.2097, 0.1118, 0.5298], ["O", 0.7155, 0.995, 0.9485], ["Al", 0.529, 0.1798, 0.4908], ["O", 0.1784, 0.7814, 0.6393], ["O", 0.9935, 0.9411, 0.667], ["O", 0.7947, 0.5796, 0.9254], ["Si", 0.6488, 0.246, 0.5665], ["O", 0.6473, 0.6339, 0.983], ["Al", 0.1603, 0.7297, 0.6921], ["Si", 0.7103, 0.7981, 0.8461], ["Si", 0.2658, 0.7404, 0.5995], ["Si", 0.3621, 0.1487, 0.827], ["O", 0.7944, 0.2953, 0.9245], ["Si", 0.6312, 0.1779, 0.7326], ["O", 0.789, 0.6804, 0.8429], ["O", 0.8993, 0.9939, 0.8813], ["O", 0.2125, 0.5683, 0.9661], ["O", 0.1329, 0.8651, 0.7178], ["O", 0.2006, 0.3577, 0.9184], ["O", 0.6093, 0.2201, 0.9701], ["O", 0.7802, 0.8194, 0.5498], ["O", 0.2084, 0.4366, 0.8365], ["Si", 0.8222, 0.0237, 0.8419], ["O", 0.9878, 0.061, 0.7394], ["O", 0.6163, 0.1303, 0.4484], ["Si", 0.2959, 0.3933, 0.8014], ["O", 0.5197, 0.5485, 0.5864], ["O", 0.5869, 0.7709, 0.8248], ["O", 0.9884, 0.383, 0.5924], ["O", 0.7058, 0.8474, 0.8934], ["O", 0.6483, 0.8285, 0.6147], ["Si", 0.5207, 0.6537, 0.8064], ["Si", 0.1529, 0.8074, 0.5143], ["O", 0.2955, 0.4182, 0.6766], ["Si", 0.1025, 0.0385, 0.5509], ["O", 0.4987, 0.3251, 0.4857], ["O", 0.5582, 0.0729, 0.7549], ["O", 0.4997, 0.0294, 0.9024], ["O", 0.3835, 0.8234, 0.6046], ["O", 0.0772, 0.9263, 0.5223], ["Si", 0.6568, 0.3027, 0.9347], ["Al", 0.6514, 0.7988, 0.6661], ["O", 0.837, 0.695, 0.4862], ["O", 0.2551, 0.8326, 0.4824], ["O", 0.3786, 0.2055, 0.6521], ["O", 0.8881, 0.0874, 0.8064], ["Si", 0.9903, 0.5121, 0.6767], ["O", 0.4629, 0.86, 0.4419], ["O", 0.3003, 0.6715, 0.7081], ["Si", 0.4335, 0.9018, 0.6409], ["O", 0.7687, 0.138, 0.737], ["Si", 0.0626, 0.9868, 0.7088], ["Si", 0.535, 0.7459, 0.4616], ["O", 0.5908, 0.2738, 0.8935], ["O", 0.173, 0.2711, 0.6285], ["O", 0.4378, 0.4165, 0.8048]]}, "structure_after_r2scan": {"lattice_angstrom": [[11.336, 0.0, 0.0], [0.0, 11.336, 0.0], [0.0, 0.0, 33.477]], "sites_fractional": [["Ga", 0.05, 0.0231, 0.4163], ["Ga", 0.2695, 0.293, 0.4208], ["Ga", 0.9366, 0.4313, 0.4311], ["Ga", 0.3119, 0.7522, 0.438], ["Ga", 0.5012, 0.0083, 0.425], ["Ga", 0.7216, 0.233, 0.4234], ["Ga", 0.4746, 0.518, 0.4199], ["Ga", 0.737, 0.7276, 0.4037], ["As", 0.1074, 0.3763, 0.3841], ["As", 0.3721, 0.1312, 0.3823], ["As", 0.141, 0.8591, 0.3855], ["As", 0.3634, 0.6398, 0.3761], ["As", 0.6109, 0.3779, 0.3832], ["As", 0.8772, 0.1217, 0.3842], ["As", 0.6305, 0.8918, 0.377], ["As", 0.887, 0.6044, 0.3816], ["Ga", 0.9989, 0.2475, 0.3391], ["Ga", 0.2473, 0.998, 0.3402], ["Ga", 0.0043, 0.7499, 0.3403], ["Ga", 0.2397, 0.4982, 0.3394], ["Ga", 0.4987, 0.2505, 0.3388], ["Ga", 0.7612, 0.0058, 0.3368], ["Ga", 0.5031, 0.7564, 0.3374], ["Ga", 0.7449, 0.4945, 0.3395], ["As", 0.125, 0.125, 0.2963], ["As", 0.375, 0.375, 0.2963], ["As", 0.125, 0.625, 0.2963], ["As", 0.375, 0.875, 0.2963], ["As", 0.625, 0.125, 0.2963], ["As", 0.875, 0.375, 0.2963], ["As", 0.625, 0.625, 0.2963], ["As", 0.875, 0.875, 0.2963], ["Ga", 0.0, 0.0, 0.254], ["Ga", 0.25, 0.25, 0.254], ["Ga", 0.0, 0.5, 0.254], ["Ga", 0.25, 0.75, 0.254], ["Ga", 0.5, 0.0, 0.254], ["Ga", 0.75, 0.25, 0.254], ["Ga", 0.5, 0.5, 0.254], ["Ga", 0.75, 0.75, 0.254], ["As", 0.125, 0.375, 0.2116], ["As", 0.375, 0.125, 0.2116], ["As", 0.125, 0.875, 0.2116], ["As", 0.375, 0.625, 0.2116], ["As", 0.625, 0.375, 0.2116], ["As", 0.875, 0.125, 0.2116], ["As", 0.625, 0.875, 0.2116], ["As", 0.875, 0.625, 0.2116], ["Ga", 0.0, 0.25, 0.1693], ["Ga", 0.25, 0.0, 0.1693], ["Ga", 0.0, 0.75, 0.1693], ["Ga", 0.25, 0.5, 0.1693], ["Ga", 0.5, 0.25, 0.1693], ["Ga", 0.75, 0.0, 0.1693], ["Ga", 0.5, 0.75, 0.1693], ["Ga", 0.75, 0.5, 0.1693], ["As", 0.125, 0.125, 0.127], ["As", 0.375, 0.375, 0.127], ["As", 0.125, 0.625, 0.127], ["As", 0.375, 0.875, 0.127], ["As", 0.625, 0.125, 0.127], ["As", 0.875, 0.375, 0.127], ["As", 0.625, 0.625, 0.127], ["As", 0.875, 0.875, 0.127], ["Ga", 0.9966, 0.0043, 0.0824], ["Ga", 0.247, 0.2482, 0.0843], ["Ga", 0.9987, 0.5034, 0.0843], ["Ga", 0.2495, 0.7497, 0.0822], ["Ga", 0.5046, 0.9991, 0.0844], ["Ga", 0.7507, 0.2464, 0.0841], ["Ga", 0.5019, 0.4997, 0.0877], ["Ga", 0.7555, 0.7469, 0.086], ["As", 0.1207, 0.3719, 0.0415], ["As", 0.3818, 0.1296, 0.0419], ["As", 0.1172, 0.877, 0.039], ["As", 0.3887, 0.6228, 0.0443], ["As", 0.6256, 0.3798, 0.046], ["As", 0.8753, 0.1324, 0.0361], ["As", 0.6372, 0.8743, 0.0428], ["As", 0.8952, 0.6485, 0.0433], ["Ga", 0.9758, 0.2868, 0.9938], ["Ga", 0.2788, 0.9794, 0.0048], ["Ga", 0.0225, 0.7728, 0.981], ["Ga", 0.2719, 0.4845, 0.0074], ["Ga", 0.4924, 0.2709, 0.002], ["Ga", 0.7788, 0.9724, 0.9982], ["Ga", 0.5109, 0.7546, 0.0012], ["Ga", 0.7527, 0.5228, 0.0141], ["O", 0.5894, 0.146, 0.6861], ["O", 0.8848, 0.4371, 0.981], ["O", 0.4839, 0.6386, 0.7597], ["O", 0.6927, 0.6469, 0.6919], ["O", 0.9952, 0.4869, 0.4763], ["O", 0.6286, 0.518, 0.8041], ["O", 0.1054, 0.5518, 0.6991], ["O", 0.394, 0.078, 0.478], ["O", 0.7046, 0.0747, 0.8577], ["O", 0.7572, 0.4944, 0.6004], ["O", 0.8758, 0.4984, 0.7081], ["Al", 0.825, 0.9023, 0.9203], ["Al", 0.249, 0.4879, 0.7137], ["O", 0.1452, 0.5889, 0.8899], ["O", 0.5895, 0.1323, 0.5353], ["Al", 0.3353, 0.8237, 0.9466], ["Si", 0.5205, 0.1311, 0.6452], ["Al", 0.2941, 0.0732, 0.684], ["Si", 0.4208, 0.9956, 0.7575], ["Si", 0.7731, 0.8403, 0.5946], ["Si", 0.8121, 0.6236, 0.7164], ["O", 0.4916, 0.7863, 0.6752], ["Al", 0.9112, 0.4928, 0.5933], ["Si", 0.37, 0.0761, 0.912], ["O", 0.0626, 0.691, 0.4957], ["Si", 0.73, 0.6985, 0.5182], ["O", 0.308, 0.9343, 0.6588], ["Al", 0.5894, 0.913, 0.9218], ["O", 0.9431, 0.5684, 0.5499], ["Si", 0.1924, 0.6467, 0.9299], ["Al", 0.1494, 0.9202, 0.641], ["O", 0.367, 0.0038, 0.8022], ["O", 0.9769, 0.4287, 0.9085], ["O", 0.7653, 0.8788, 0.8215], ["O", 0.1638, 0.7817, 0.9466], ["O", 0.3027, 0.9835, 0.9432], ["O", 0.6199, 0.4213, 0.9465], ["Al", 0.422, 0.7276, 0.7239], ["O", 0.9287, 0.2552, 0.862], ["O", 0.501, 0.817, 0.9485], ["Si", 0.9586, 0.5962, 0.5039], ["O", 0.4023, 0.8643, 0.7428], ["O", 0.3496, 0.0871, 0.7296], ["O", 0.754, 0.876, 0.6811], ["O", 0.3333, 0.6873, 0.9177], ["O", 0.9794, 0.0895, 0.5541], ["O", 0.0117, 0.3446, 0.6727], ["Si", 0.9146, 0.5216, 0.9413], ["Si", 0.2549, 0.1188, 0.4844], ["O", 0.2956, 0.5769, 0.6023], ["O", 0.1449, 0.9771, 0.5947], ["O", 0.6311, 0.3566, 0.5537], ["O", 0.7823, 0.1968, 0.5751], ["Al", 0.4237, 0.5826, 0.8891], ["O", 0.3589, 0.355, 0.6013], ["O", 0.1431, 0.0448, 0.6819], ["O", 0.4294, 0.6372, 0.4658], ["O", 0.3025, 0.0961, 0.8701], ["O", 0.4153, 0.6034, 0.8381], ["Si", 0.8867, 0.1182, 0.7622], ["O", 0.9717, 0.5529, 0.6371], ["O", 0.916, 0.2522, 0.7726], ["O", 0.1623, 0.0784, 0.4499], ["O", 0.1999, 0.7422, 0.5582], ["O", 0.6276, 0.7739, 0.4944], ["O", 0.5682, 0.6131, 0.9038], ["O", 0.9959, 0.2214, 0.9442], ["O", 0.35, 0.8326, 0.9999], ["O", 0.3947, 0.4395, 0.9049], ["Al", 0.3679, 0.3805, 0.4907], ["O", 0.5073, 0.9918, 0.6339], ["Si", 0.6212, 0.1876, 0.8522], ["Si", 0.3311, 0.3419, 0.9315], ["O", 0.3673, 0.3697, 0.98], ["Si", 0.9248, 0.2858, 0.9085], ["Si", 0.0262, 0.2753, 0.6298], ["O", 0.8741, 0.7757, 0.6225], ["O", 0.2492, 0.4249, 0.7594], ["O", 0.8961, 0.8725, 0.9663], ["O", 0.601, 0.2779, 0.7501], ["O", 0.9503, 0.1518, 0.6285], ["O", 0.3501, 0.4646, 0.5332], ["Si", 0.6468, 0.489, 0.5712], ["Si", 0.3827, 0.4814, 0.5794], ["O", 0.9136, 0.7213, 0.7012], ["O", 0.828, 0.327, 0.4472], ["O", 0.9902, 0.6368, 0.9508], ["O", 0.6931, 0.2836, 0.8235], ["Al", 0.8607, 0.3056, 0.8177], ["O", 0.3468, 0.4302, 0.4398], ["O", 0.2843, 0.2231, 0.8031], ["O", 0.8099, 0.9794, 0.5963], ["Al", 0.5766, 0.3597, 0.7928], ["O", 0.4974, 0.1692, 0.83], ["Si", 0.2944, 0.3034, 0.6397], ["Si", 0.6507, 0.5585, 0.9368], ["Si", 0.8797, 0.1032, 0.5888], ["O", 0.3787, 0.2047, 0.9329], ["O", 0.7926, 0.6343, 0.7642], ["O", 0.5742, 0.2056, 0.61], ["Si", 0.8778, 0.8213, 0.6682], ["O", 0.8563, 0.4565, 0.8136], ["Al", 0.1433, 0.4385, 0.8823], ["Si", 0.7731, 0.5643, 0.8057], ["O", 0.2576, 0.2641, 0.4781], ["O", 0.6146, 0.6528, 0.4288], ["O", 0.6653, 0.5826, 0.5347], ["O", 0.2067, 0.0913, 0.5288], ["O", 0.7109, 0.9776, 0.9471], ["Al", 0.5263, 0.165, 0.4901], ["O", 0.1738, 0.7552, 0.6394], ["O", 0.9908, 0.9136, 0.6674], ["O", 0.7888, 0.5626, 0.9233], ["Si", 0.6443, 0.2212, 0.5673], ["O", 0.6462, 0.6205, 0.9816], ["Al", 0.1577, 0.7025, 0.6923], ["Si", 0.7034, 0.7738, 0.8456], ["Si", 0.261, 0.7137, 0.5998], ["Si", 0.3591, 0.1257, 0.8266], ["O", 0.7908, 0.2826, 0.9245], ["Si", 0.6276, 0.1478, 0.7333], ["O", 0.7834, 0.6564, 0.8427], ["O", 0.8953, 0.9654, 0.8807], ["O", 0.2037, 0.5577, 0.9665], ["O", 0.1297, 0.8369, 0.7181], ["O", 0.1949, 0.3444, 0.9198], ["O", 0.6068, 0.2062, 0.9702], ["O", 0.7827, 0.7916, 0.5498], ["O", 0.2041, 0.4109, 0.8366], ["Si", 0.8174, 0.997, 0.8419], ["O", 0.9844, 0.033, 0.7399], ["O", 0.6141, 0.1177, 0.4476], ["Si", 0.292, 0.3689, 0.8013], ["O", 0.5165, 0.5223, 0.5895], ["O", 0.5823, 0.7442, 0.8232], ["O", 0.9848, 0.3557, 0.5937], ["O", 0.6983, 0.8265, 0.8927], ["O", 0.6482, 0.8009, 0.614], ["Si", 0.5153, 0.6258, 0.8059], ["Si", 0.1496, 0.7851, 0.5149], ["O", 0.2927, 0.3905, 0.6767], ["Si", 0.1019, 0.0173, 0.5511], ["O", 0.4989, 0.3106, 0.4842], ["O", 0.5572, 0.0418, 0.756], ["O", 0.4948, 0.0151, 0.9021], ["O", 0.3796, 0.7955, 0.6047], ["O", 0.075, 0.9043, 0.5231], ["Si", 0.6527, 0.2872, 0.934], ["Al", 0.6481, 0.771, 0.6654], ["O", 0.8349, 0.661, 0.4876], ["O", 0.252, 0.8116, 0.4831], ["O", 0.3753, 0.1774, 0.6524], ["O", 0.8841, 0.0617, 0.8067], ["Si", 0.9872, 0.4849, 0.678], ["O", 0.4628, 0.8473, 0.4433], ["O", 0.2983, 0.6442, 0.707], ["Si", 0.4292, 0.8741, 0.641], ["O", 0.7657, 0.1098, 0.7371], ["Si", 0.0596, 0.9588, 0.7095], ["Si", 0.5364, 0.7314, 0.461], ["O", 0.5888, 0.2532, 0.8929], ["O", 0.169, 0.243, 0.6293], ["O", 0.4338, 0.3931, 0.8045]]}, "definitions": "The barrier for holes is the channel's valence edge less the insulator's, and that for electrons is the insulator's conduction edge less the channel's. By our own rule, the glass's valence edge passes over one filled level for every 20 anions, which in oxides usually puts it 0.2 to 0.7 eV under the highest, and with nitrogen can put it further. Its conduction edge passes over up to as many empty levels that are spread over fewer than ten atoms.", "run_times": ["r²SCAN and HSE06 on the channel's crystal in our DFT code (8 atoms): 46 s on 16 vCPUs (Intel Xeon).", "melt, quench and vibrations of the glass with PET-MAD, 6 runs (114 atoms): 998 to 3,211 s each on 4 vCPUs (AMD EPYC, Intel Xeon).", "r²SCAN relaxation of the glass in our DFT code, 6 runs (114 atoms): 89 to 119 s each on 16 vCPUs (AMD EPYC).", "levels of the glass in our DFT code, once with HSE06 and twice with dielectric-dependent PBE0, 6 runs (114 atoms): 182 to 553 s each on 16 vCPUs (AMD EPYC).", "melt and quench of the insulator on the channel with PET-MAD, 10 runs (251 atoms): 594 to 1,567 s each on 16 vCPUs (AMD EPYC, Intel Xeon).", "r²SCAN relaxation of the stack in our DFT code, 10 runs (251 atoms): 137 to 491 s each on 16 vCPUs (AMD EPYC, Intel Xeon)."]}